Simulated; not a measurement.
{"formula": "ScCu4Ag", "space_group": "F-43m", "property": "electric field gradients and quadrupole couplings", "method": {"name": "r²SCAN", "program": "dft", "known_error": "In our tests on 74 crystals, 83 quadrupole couplings of various elements lay typically 10% from the measured ones, and within 25% four times in five, though small ones can be far off."}, "notes": ["The gradients are for atoms at rest. Vzz is the tensor's principal value of largest size. A coupling is the size of eQVzz/h, for the isotope's tabulated quadrupole moment Q (Stone, IAEA, INDC(NDS)-0833, 2021)."], "values": {"sites": {"Sc": {"Vzz_1e21_V_per_m2": 0.0}, "Cu": {"Vzz_1e21_V_per_m2": -4.03, "asymmetry": 0.0, "Vzz_axis": "along ⟨111⟩", "isotope": "63Cu", "quadrupole_coupling_size_MHz": 21.5, "highest_NQR_line_MHz": 10.7}, "Ag": {"Vzz_1e21_V_per_m2": 0.0}}}, "structure": {"cell": {"a": 6.929}, "sites": [["Sc", "4a", 0, 0, 0], ["Cu", "16e", 0.6246, 0.6246, 0.6246], ["Ag", "4c", 0.25, 0.25, 0.25]], "relaxed_in": "r²SCAN", "starting_structure": "a calculated one from the Alexandria database"}, "ground_state": {"method": "r²SCAN", "program": "dft", "energy_above_hull_meV_per_atom": 0, "magnetic_order": "none"}, "notes_on_the_results": {"notes": ["Among the atoms of Cu, Vzz lies along 4 different directions.", "By Löwdin's projections, Cu's d orbitals hold 9.76 electrons, and dxy + dx²−y² − (dxz + dyz)/2 − dz² is 0.00, with z along the axis of Vzz. These counts move charge from anions to cations, so they compare only between sites with like neighbours, and to about 0.03 electron. A positive imbalance makes Vzz more positive, but uneven p orbitals, which aren't counted, often outweigh it."]}, "run_times": {"this_property": ["r²SCAN single point with electric field gradients, 2 runs (6 atoms): 22 s (13×13×13 k-mesh) and 26 s (17×17×17 k-mesh) on 4 vCPUs (AMD EPYC).", "r²SCAN single point (6 atoms, 1,024 k-points): 9 s on 4 vCPUs (AMD EPYC).", "Together these used 3.8 vCPU-minutes."]}}